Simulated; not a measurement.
{"about": "The threshold displacement energy is the least kinetic energy that one atom of a crystal has to be given for a defect to be left behind. It decides which ions and electrons damage the crystal in plasma etching, ion implantation and electron microscopy, and it depends strongly on the direction of the kick.", "case": "Sb, bonded to 4 Al, in AlSb (zinc blende structure), kicked in one direction (random direction 1, along [−0.2 −1 −0.57], 29° from pointing at a bonded neighbour)", "series": ["Displacing Sb, bonded to 4 Al, in AlSb (zinc blende structure), as the kick's direction (indexed in cubic axes) changes", "Displacing an atom X, bonded to 4 A, in crystals AX of the zinc blende structure, with the kick's direction fixed (random direction 1, along [−0.2 −1 −0.57], 29° from pointing at a bonded neighbour), as the crystal changes"], "method": "Born–Oppenheimer molecular dynamics in r²SCAN, in VASP (plane waves to 300 eV, the PAW files Al, Sb, one mean-value k-point, no spin, and Gaussian smearing of 0.1 eV), in a cell of 144 atoms at the lattice constants of r²SCAN. One atom of the relaxed crystal is given the kick, and our own velocity Verlet integrator moves the atoms on VASP's forces. Friction on the half of the atoms that lie farthest from the kick stands in for the rest of the crystal. A trajectory ends once every atom is back on a site of its own element, though not necessarily its first one, or once the damage has stopped changing. What is left is then relaxed, and counts as damage if an atom is still out of place and the cell lies over 0.5 eV above the perfect one. The kick is raised in strides of 20%, or more while no atom gets far, and the first stride that leaves damage is halved. Where an atom first went over 1.8 bonds and came back, at under two thirds of the threshold, the kicks 9.5% on either side are tried too.", "limits": "The nuclei are classical and start at rest, with no thermal or zero-point motion, which would blur the threshold. The electrons stay in their lowest state without spin, so excited states and doping play no part. The cell as a whole is neutral, though a vacancy and an interstitial in it can take opposite charges. Damage counts as lasting if it's still there at the end, however small the barrier to its healing, so much of it may not survive at room temperature. A stronger kick doesn't always leave more damage, and a narrow window of damage can be missed between the kicks that were tried, or below them.", "tests_of_the_method": "The cell's size, the friction and the rules for ending a trajectory were tested without DFT, on 180 thresholds in eight classical models of Si, diamond, SiC, GaN, CdTe, quartz and MgO, against longer runs in cells of about 4,000 atoms with no friction, and with the damage relaxed in both. Of the thresholds for any damage, 60% were the same and 86% within 20%, but 8% differed by over a factor of 1.5, and those for a vacancy and an interstitial did about as well. In the same models a search in steps of 9.5% found a lower window of damage in a tenth of the cases, a median 30% lower. The PAW files' errors at short range are from two free atoms' energy in r²SCAN, in VASP at 400 eV, less that with all electrons, in PySCF. Of 24 relaxed vacancy–interstitial pairs that were drawn at random (in Al2O3, AlN, GaAs, Ge, MgO, Si3N4, SiC, SiGe, SiO2), and run for 0.5 ps at about 250 K, 24 lasted. ", "lab_check": "In tetrahedral semiconductors this method passed its check against measurements. It sets r²SCAN's least threshold for a vacancy and an interstitial, over 10 to 16 directions, against one study's least threshold for each atom, as measured by irradiation with electrons: Si in Si, 10.4 against 12.9 eV (−19%, Loferski and Rappaport, Phys. Rev. 111, 432 (1958)); Ge in Ge, 9.52 against 14.5 eV (−34%, Loferski and Rappaport, Phys. Rev. 111, 432 (1958)); C in diamond, 31.1 against 35 eV (−11%, Phys. Rev. B 14, 3690 (1976)); C in SiC (3C), 18 against 21 eV (−14%, Limoge, C. R. Physique 9, 370 (2008)); As in GaAs, 10.4 against 10 eV (+4%, Barry et al., IEEE Trans. Nucl. Sci. 37, 1726 (1990)); P in InP, 10.4 against 8 eV (+30%, Massarani and Bourgoin, Phys. Rev. B 34, 2470 (1986)); Ga in GaN, 23.7 against 19 eV (+25%, IEEE Trans. Nucl. Sci. (2002)). The median error is 19%, against a pass mark of 25%. Of the 13 pairs whose measured values differ by a factor of 1.5 or more, 11 are in the right order, against a mark of 80%, and the error in their log ratios is 32% of those ratios' size, against a mark of 50%. Our rule for an empty site was changed after InP's first results had been seen. That is 7 of the 14 atoms that were planned, and the rest were left out for their cost and their little use in chips. Indium in InP wasn't among them, as its two measurements disagree (3 to 4 eV, and 6.7), but our 10.4 eV is at least 55% over both, and with 6.7 the pairs' order would just miss its mark. Our damage may be among any element and has to last only a picosecond or less, whereas a measurement is put down to one element, and sees only defects that last far longer.", "crystal_in_r²SCAN": {"name": "AlSb (zinc blende structure)", "axes_in_which_directions_are_indexed_Å": {"a": [6.181, 0.0, 0.0], "b": [0.0, 6.181, 0.0], "c": [0.0, 0.0, 6.181]}, "volume_per_atom_Å³": 29.52, "masses_Da": {"Al": 26.98, "Sb": 121.76}, "shortest_distance_between_the_supercell's_images_Å": 18.0, "the_struck_atom's_bonds_Å": {"Al": [2.68, 2.68, 2.68, 2.68]}, "the_struck_atom's_Bader_charge": -1.7, "mean_Bader_charges": {"Al": 1.7, "Sb": -1.7}}, "direction": {"name": "random direction 1, along [−0.2 −1 −0.57], 29° from pointing at a bonded neighbour", "unit_vector": [-0.171, -0.856, -0.489], "atoms_near_its_line": [{"element": "Al", "ahead_Å": 0.3, "aside_Å": 2.66}, {"element": "Al", "ahead_Å": 2.34, "aside_Å": 1.3}, {"element": "Sb", "ahead_Å": 4.15, "aside_Å": 1.36}, {"element": "Al", "ahead_Å": 4.46, "aside_Å": 2.53}]}, "threshold_displacement_energy_in_r²SCAN": {"for_any_lasting_damage": {"eV": 16.4, "between_eV": [15.7, 17.2]}, "for_a_vacancy_and_an_interstitial": {"eV": 16.4, "between_eV": [15.7, 17.2]}, "about": "Each is the middle of the two kicks that it lies between. The second needs an empty site: one that is left over when as many sites as possible are each given an atom of their own, within 0.8 of their shortest bond, or 0.65 for an atom of another element that has a nearer site. The second is usually sought up to three times the first, or 153 eV. The first also counts switched bonds and swapped atoms, if they cost over 0.5 eV. Either counts damage among any of the crystal's elements, and not only the struck one."}, "kicks_tried_in_r²SCAN": [{"kick_eV": 6.91, "outcome": "no damage: the crystal healed", "farthest_move_of_the_struck_atom_Å": 1.81, "most_kinetic_energy_of_another_atom_eV": 1.6, "fs": 297, "steps": 70, "drift_in_energy_as_percent_of_the_kick": 0.6}, {"kick_eV": 8.29, "outcome": "no damage: the crystal healed", "farthest_move_of_the_struck_atom_Å": 2.08, "most_kinetic_energy_of_another_atom_eV": 2.0, "fs": 345, "steps": 82, "drift_in_energy_as_percent_of_the_kick": 0.3}, {"kick_eV": 9.95, "outcome": "no damage: the crystal healed", "farthest_move_of_the_struck_atom_Å": 2.38, "most_kinetic_energy_of_another_atom_eV": 2.4, "fs": 373, "steps": 91, "drift_in_energy_as_percent_of_the_kick": 0.4}, {"kick_eV": 11.9, "outcome": "no damage: the crystal healed", "farthest_move_of_the_struck_atom_Å": 2.75, "most_kinetic_energy_of_another_atom_eV": 2.9, "fs": 666, "steps": 156, "drift_in_energy_as_percent_of_the_kick": -0.1}, {"kick_eV": 14.3, "outcome": "no damage: the crystal healed", "farthest_move_of_the_struck_atom_Å": 3.2, "most_kinetic_energy_of_another_atom_eV": 3.4, "fs": 737, "steps": 179, "drift_in_energy_as_percent_of_the_kick": 0.0}, {"kick_eV": 15.7, "outcome": "no damage: the crystal healed", "farthest_move_of_the_struck_atom_Å": 3.39, "most_kinetic_energy_of_another_atom_eV": 3.8, "fs": 672, "steps": 163, "drift_in_energy_as_percent_of_the_kick": -0.4}, {"kick_eV": 17.2, "outcome": "damage (empty sites: 1 Al; atoms between sites or sharing one: 1 Al)", "farthest_move_of_the_struck_atom_Å": 3.58, "most_kinetic_energy_of_another_atom_eV": 4.1, "stored_energy_eV": 4.64, "fs": 1581, "steps": 347, "drift_in_energy_as_percent_of_the_kick": -0.5}], "course_of_the_weakest_damaging_kick_in_r²SCAN": {"kick_eV": 17.2, "columns": ["fs", "the struck atom's distance from its site, Å", "its kinetic energy, eV", "the cell's potential energy, eV"], "rows": [[7.33, 0.38, 16.45, 0.73], [11.77, 0.6, 15.18, 1.86], [16.43, 0.82, 13.33, 3.15], [24.08, 1.15, 10.38, 4.01], [35.33, 1.57, 8.05, 4.73], [50.31, 2.07, 6.01, 6.87], [75.99, 2.7, 2.62, 9.82], [117.63, 3.27, 1.21, 12.21], [171.2, 3.57, 0.29, 13.79], [258.86, 3.32, 0.31, 13.44], [385.47, 2.49, 0.73, 10.68], [577.49, 0.63, 1.04, 10.1], [859.94, 1.02, 0.35, 8.76], [1293.34, 0.38, 0.23, 7.48]], "highest_potential_energy": {"eV": 14.46, "as_percent_of_the_kick": 84, "fs": 224.8, "the_struck_atom's_distance_from_its_site_Å": 3.48}, "most_kinetic_energy_of_another_atom": {"element": "Al", "eV": 4.09, "fs": 35.3}, "closest_approaches_Å": {"Al–Al": 2.55, "Al–Sb": 2.1, "Sb–Sb": 2.34}, "error_of_the_PAW_files_for_two_free_atoms_that_close_as_percent_of_the_kick": {"Al–Sb": 0.2, "Sb–Sb": 0.0}}, "what_it_leaves_in_r²SCAN": {"kick_eV": 17.2, "the_struck_atom_ends": "on its own site, 0.3 Å from its start", "empty_sites": [{"element": "Al", "from_the_struck_atom's_site_Å": 2.68}], "atoms_out_of_place": 1, "those_atoms": [{"atom": "another Al (number 0)", "moved_Å": 5.23, "nearest_site": "Sb", "from_that_site_Å": 2.63, "from_the_nearest_empty_site_or_its_periodic_image_Å": 5.23, "neighbours_Å": [["Sb", 2.7], ["Sb", 2.7], ["Sb", 2.7], ["Sb", 2.75]]}], "atoms_that_took_a_like_atom's_site": 0, "stored_energy_eV": 4.64, "stored_as_percent_of_the_kick": 27}, "energies_by_method": {"about": "Single points in VASP, without spin, on the r²SCAN structures from the kick of 17.2 eV, each less the perfect cell's energy in the same method. They show how far the methods agree on the energies behind the threshold, and aren't thresholds themselves.", "potential_energy_of_its_highest_frame": {"r²SCAN": {"eV": 14.46}, "PBEsol": {"eV": 12.12, "percent_over_r²SCAN": -16.2}, "RPBE": {"eV": 12.64, "percent_over_r²SCAN": -12.6}, "HSE06": {"eV": 14.91, "percent_over_r²SCAN": 3.1}, "with_other_settings": {"r²SCAN on four k-points": {"eV": 14.4, "percent_over_r²SCAN": -0.4}, "r²SCAN at 500 eV, with the PAW files Al_GW, Sb_d_GW": {"eV": 14.5, "percent_over_r²SCAN": 0.3}}, "the_methods_agree_on_its_sign": true}, "energy_stored_in_the_relaxed_damage": {"r²SCAN": {"eV": 4.64}, "PBEsol": {"eV": 3.81, "percent_over_r²SCAN": -17.8}, "RPBE": {"eV": 3.88, "percent_over_r²SCAN": -16.3}, "HSE06": {"eV": 4.93, "percent_over_r²SCAN": 6.3}, "with_other_settings": {"r²SCAN on four k-points": {"eV": 4.66, "percent_over_r²SCAN": 0.4}, "r²SCAN at 500 eV, with the PAW files Al_GW, Sb_d_GW": {"eV": 4.65, "percent_over_r²SCAN": 0.2}}, "the_methods_agree_on_its_sign": true}, "spin": "In r²SCAN, a start from parallel moments on the atoms around the damage finds no lower state with spin."}, "projectiles_from_r²SCAN's_threshold_for_any_damage": {"about": "The least energy with which each could hand a free atom of this element 16.4 eV, in one head-on collision. These aren't a real ion's thresholds: it loses energy on its way in and pushes on several atoms at once, but in a compound can hand on more by way of another element's atom.", "ions_eV": {"H": 503.0, "He": 133.0, "B": 54.7, "F": 35.1, "Ar": 22.0, "As": 17.4, "Xe": 16.4}, "electron_keV": 580.0}, "structures": {"about": "Lengths are in Å, positions are Cartesian, and atoms are counted from 0.", "primitive_cell": {"symbols": ["Al", "Sb"], "cell": [[0.0, 3.0907, 3.0907], [3.0907, 0.0, 3.0907], [3.0907, 3.0907, 0.0]], "positions": [[0.0, 0.0, 0.0], [1.5453, 1.5453, 1.5453]]}, "struck_atom_of_the_primitive_cell": 1, "supercell_in_primitive_vectors": [[-5, 2, 2], [-2, 5, -1], [2, 1, -5]], "struck_atom_of_the_supercell": {"number": 1, "starts_at": [16.999, -10.817, -1.545]}, "supercell_after_the_kick_of_17.2_eV": {"symbols": ["Al", "Sb", "Al", "Sb", "Al", "Sb", "Al", "Sb", "Al", "Sb", "Al", "Sb", "Al", "Sb", "Al", "Sb", "Al", "Sb", "Al", "Sb", "Al", "Sb", "Al", "Sb", "Al", "Sb", "Al", "Sb", "Al", "Sb", "Al", "Sb", "Al", "Sb", "Al", "Sb", "Al", "Sb", "Al", "Sb", "Al", "Sb", "Al", "Sb", "Al", "Sb", "Al", "Sb", "Al", "Sb", "Al", "Sb", "Al", "Sb", "Al", "Sb", "Al", "Sb", "Al", "Sb", "Al", "Sb", "Al", "Sb", "Al", "Sb", "Al", "Sb", "Al", "Sb", "Al", "Sb", "Al", "Sb", "Al", "Sb", "Al", "Sb", "Al", "Sb", "Al", "Sb", "Al", "Sb", "Al", "Sb", "Al", "Sb", "Al", "Sb", "Al", "Sb", "Al", "Sb", "Al", "Sb", "Al", "Sb", "Al", "Sb", "Al", "Sb", "Al", "Sb", "Al", "Sb", "Al", "Sb", "Al", "Sb", "Al", "Sb", "Al", "Sb", "Al", "Sb", "Al", "Sb", "Al", "Sb", "Al", "Sb", "Al", "Sb", "Al", "Sb", "Al", "Sb", "Al", "Sb", "Al", "Sb", "Al", "Sb", "Al", "Sb", "Al", "Sb", "Al", "Sb", "Al", "Sb", "Al", "Sb"], "cell": [[12.3627, -9.272, -9.272], [12.3627, -9.272, 9.272], [-12.3627, -9.272, 9.272]], "positions": [[12.44, -15.38, -6.11], [16.85, -10.96, -1.69], [15.36, -15.36, -0.06], [16.99, -13.89, 1.51], [15.45, -18.53, 3.09], [17.0, -16.98, 4.63], [18.53, -15.43, 3.06], [20.09, -13.91, 4.63], [15.45, -21.63, 6.19], [17.01, -20.09, 7.72], [9.29, -9.24, -6.19], [10.84, -7.74, -4.62], [9.21, -12.24, -2.97], [10.89, -10.8, -1.53], [12.45, -9.34, -3.19], [13.91, -7.77, -1.55], [9.28, -15.46, 0.04], [10.83, -13.89, 1.54], [12.44, -12.46, -0.06], [13.92, -10.82, 1.51], [9.25, -18.57, 3.11], [10.81, -17.0, 4.63], [12.35, -15.45, 3.08], [13.91, -13.9, 4.62], [15.45, -12.35, 3.06], [17.0, -10.82, 4.63], [9.24, -21.63, 6.18], [10.84, -20.09, 7.73], [12.36, -18.53, 6.17], [13.93, -17.0, 7.71], [15.46, -15.43, 6.16], [17.02, -13.92, 7.73], [9.25, -24.7, 9.25], [10.81, -23.19, 10.82], [6.18, -9.25, -3.08], [7.75, -7.72, -1.55], [3.09, -15.46, 0.01], [4.64, -13.91, 1.56], [6.18, -12.36, 0.02], [7.74, -10.82, 1.54], [9.3, -9.28, -0.01], [10.83, -7.73, 1.54], [3.0, -18.6, 3.18], [4.64, -17.04, 4.66], [6.16, -15.48, 3.12], [7.72, -13.91, 4.63], [9.28, -12.37, 3.09], [10.82, -10.81, 4.63], [12.38, -9.29, 3.07], [13.9, -7.73, 4.63], [6.11, -18.63, 6.27], [7.72, -16.99, 7.72], [9.27, -15.46, 6.17], [10.8, -13.88, 7.71], [12.37, -12.36, 6.17], [13.9, -10.81, 7.73], [6.11, -21.56, 9.2], [7.72, -20.1, 10.83], [9.2, -18.61, 9.2], [10.84, -16.97, 10.84], [0.0, -12.38, 0.01], [1.57, -10.82, 1.53], [3.11, -9.27, -0.01], [4.66, -7.74, 1.53], [6.22, -6.18, 0.01], [7.72, -4.62, 1.57], [-0.01, -15.46, 3.09], [1.55, -13.93, 4.64], [3.09, -12.38, 3.1], [4.65, -10.82, 4.62], [6.21, -9.26, 3.1], [7.73, -7.71, 4.64], [3.09, -15.49, 6.19], [4.63, -13.92, 7.73], [6.18, -12.37, 6.19], [7.72, -10.8, 7.72], [9.27, -9.26, 6.17], [10.82, -7.72, 7.72], [3.16, -18.61, 9.2], [4.62, -17.01, 10.81], [6.17, -15.46, 9.29], [7.72, -13.88, 10.81], [9.27, -12.33, 9.26], [10.81, -10.8, 10.8], [6.17, -18.53, 12.35], [7.72, -17.01, 13.93], [0.04, -6.13, -0.07], [1.61, -4.58, 1.54], [3.23, -2.97, -0.06], [4.66, -1.52, 1.63], [-3.09, -12.37, 3.09], [-1.55, -10.83, 4.66], [0.04, -9.33, 3.13], [1.6, -7.72, 4.69], [3.31, -6.11, 3.17], [4.46, -4.43, 4.85], [-3.08, -15.45, 6.17], [-1.54, -13.91, 7.73], [0.02, -12.38, 6.19], [1.54, -10.82, 7.75], [3.21, -9.33, 6.3], [4.65, -7.64, 7.74], [6.13, -6.09, 6.08], [7.69, -4.62, 7.73], [0.02, -15.48, 9.25], [1.54, -13.91, 10.82], [3.1, -12.37, 9.29], [4.64, -10.8, 10.81], [6.17, -9.24, 9.26], [7.73, -7.71, 10.81], [3.09, -15.46, 12.35], [4.63, -13.91, 13.9], [6.17, -12.35, 12.37], [7.73, -10.8, 13.89], [3.1, -18.53, 15.45], [4.64, -17.0, 17.01], [0.0, 0.03, 0.01], [1.56, 1.54, 1.57], [-3.16, -6.13, 3.14], [-1.53, -4.58, 4.69], [0.08, -2.88, 3.16], [1.76, -1.73, 4.84], [-6.17, -12.35, 6.17], [-4.64, -10.82, 7.74], [-3.09, -9.28, 6.2], [-1.56, -7.74, 7.75], [0.08, -6.1, 6.4], [1.75, -4.42, 7.56], [-3.09, -12.37, 9.28], [-1.55, -10.82, 10.83], [0.0, -9.26, 9.31], [1.56, -7.7, 10.81], [-3.09, -15.46, 12.35], [-1.55, -13.9, 13.91], [0.0, -12.36, 12.37], [1.55, -10.81, 13.91], [-0.01, -15.45, 15.44], [1.55, -13.92, 17.0], [-6.2, -6.17, 6.18], [-4.64, -4.66, 7.74], [-6.18, -9.28, 9.3], [-4.64, -7.73, 10.83], [-6.24, -12.46, 12.46], [-4.67, -10.82, 13.93]]}}, "run_times": ["r²SCAN relaxation of the crystal's own cell in VASP (2 atoms): 74 s on 16 vCPUs (Intel Xeon).", "r²SCAN relaxation in VASP (144 atoms): 1,142 s on 32 vCPUs (AMD EPYC).", "a leg of a r²SCAN trajectory in VASP, 14 runs (144 atoms): 665 to 3,715 s each on 32 vCPUs (AMD EPYC, Intel Xeon).", "r²SCAN relaxation after a trajectory, in VASP (144 atoms): 443 s on 32 vCPUs (AMD EPYC).", "single points in VASP (r²SCAN, PBEsol, RPBE), 3 runs (144 atoms): 152 to 191 s each on 32 vCPUs (AMD EPYC, Intel Xeon).", "single point in VASP (r²SCAN), 7 runs (144 atoms): 191 to 1,744 s each on 32 vCPUs (AMD EPYC, Intel Xeon).", "single points in VASP (r²SCAN, HSE06), 3 runs (144 atoms): 1,514 to 2,429 s each on 32 vCPUs (AMD EPYC, Intel Xeon).", "r²SCAN single point in VASP, with Bader's charges by critic2 (144 atoms): 187 s on 32 vCPUs (AMD EPYC)."]}